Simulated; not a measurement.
{"formula": "La2Ti2O7", "space_group": "Cmc2_1", "property": "Seebeck coefficient against doping and temperature", "of": {"carriers": "electrons"}, "method": {"name": "Boltzmann equation at a constant relaxation time, on HSE06's bands with spin–orbit coupling, as our own script fitted them to its levels and r²SCAN's", "program": "The DFT code and BoltzTraP2 26.3.1", "known_error": "In our only tests with gaps over 1 eV in r²SCAN, on three oxides and TiCoSb, whose gaps reach 2.2 eV, it fell short of all 14 measured coefficients, typically by a third. Our checks add no k-points between the lines that a note describes, so a value can occasionally be off by several times what they show, above all where many bands cross near an edge, as in a supercell."}, "notes": ["Each mass is that of one parabolic band with as many electrons and the same conductivity or Seebeck coefficient.", "While one sign of carrier conducts, the coefficient depends on how the relaxation time changes with energy, and not on its length. The second set of values has scattering in proportion to the density of states, which in doped crystals missed measurements by more, nearly always falling short, and sometimes had the wrong sign.", "Doping only moves the Fermi level in the static crystal's bands, which is crude at 10²¹ per cm³. Phonon drag and polarons are left out, and whether the crystal can be so doped or so heated isn't calculated.", "The remaining notes are on the crystal's structure and ground state.", "A real form can lie above another if it is made at high pressure or temperature. DFT can also misrank two forms, as r²SCAN puts rutile above anatase, and hcp Co above bcc.", "In a wide-gap oxide of Ti, V, Nb, Ta, Mo or W, the gap in r²SCAN is typically 0 to 15% below the measured edge of absorption, by our tests."], "caution": "Some of these results are doubtful; see the notes after them.", "structure": {"cell": {"a": 3.909, "b": 25.591, "c": 5.581}, "sites": [["La", "4a", 0, 0.0525, 0], ["La", "4a", 0, 0.2022, 0.4169], ["Ti", "4a", 0, 0.337, 0.458], ["Ti", "4a", 0, 0.4392, 0.9972], ["O", "4a", 0, 0.0497, 0.527], ["O", "4a", 0, 0.1536, 0.9998], ["O", "4a", 0, 0.2805, 0.6734], ["O", "4a", 0, 0.2975, 0.1935], ["O", "4a", 0, 0.383, 0.8089], ["O", "4a", 0, 0.4077, 0.3166], ["O", "4a", 0, 0.4889, 0.7369]], "relaxed_in": "r²SCAN", "starting_structure": "a measured one from the Crystallography Open Database"}, "values": {"net_doping_per_cm3": [1e+18, 1e+19, 1e+20, 1e+21], "seebeck_coefficient_microvolt_per_K": {"300 K": [-573, -375, -183, -70], "600 K": [-667, -469, -275, -118], "900 K": [-724, -526, -330, -150]}, "seebeck_coefficient_with_scattering_by_density_of_states_microvolt_per_K": {"300 K": [-541, -344, -156, -4], "600 K": [-614, -416, -220, -66], "900 K": [-671, -473, -277, -116]}, "seebeck_coefficient_by_axis_microvolt_per_K": {"a": {"300 K": [-580, -382, -189, -78], "600 K": [-678, -480, -286, -129], "900 K": [-737, -538, -342, -161]}, "b": {"300 K": [-486, -287, -87, null], "600 K": [-567, -369, null, null], "900 K": [null, null, null, null]}, "c": {"300 K": [-567, -369, -175, -35], "600 K": [-635, -437, -240, -58], "900 K": [-671, -473, -275, -79]}}, "conductivity_over_relaxation_time_1e18_per_ohm_m_s": {"300 K": [0.016, 0.16, 1.5, 12], "600 K": [0.014, 0.14, 1.3, 11], "900 K": [0.012, 0.12, 1.2, 11]}, "conductivity_over_relaxation_time_by_axis_1e18_per_ohm_m_s": {"a": {"300 K": [0.034, 0.34, 3.4, 29], "600 K": [0.032, 0.32, 3.1, 29], "900 K": [0.03, 0.3, 2.9, 28]}, "b": {"300 K": [0.0018, 0.017, 0.11, null], "600 K": [0.00072, 0.0071, null, null], "900 K": [null, null, null, null]}, "c": {"300 K": [0.012, 0.11, 1.1, 6.5], "600 K": [0.0088, 0.087, 0.83, 5.1], "900 K": [0.0063, 0.063, 0.6, 4.0]}}, "fermi_level_above_the_conduction_band_bottom_eV": {"300 K": [-0.11, -0.05, 0.02, 0.17], "600 K": [-0.28, -0.16, -0.03, 0.14], "900 K": [-0.47, -0.29, -0.11, 0.12]}, "conductivity_mass_in_electron_masses": {"300 K": [1.8, 1.8, 1.8, 2.3], "600 K": [2.1, 2.1, 2.1, 2.5], "900 K": [2.3, 2.3, 2.4, 2.6]}, "seebeck_mass_in_electron_masses": {"300 K": [1.9, 1.8, 1.8, 2.4], "600 K": [1.9, 1.9, 1.9, 2.2], "900 K": [2.0, 2.0, 2.0, 2.0]}, "highest_power_factor_over_relaxation_time_1e10_W_per_m_K2_s": {"300 K": 5.9, "600 K": 16, "900 K": 24}, "doping_at_that_power_factor_per_cm3": {"300 K": 1e+21, "600 K": 9e+20, "900 K": 9e+20}, "seebeck_coefficient_at_that_power_factor_microvolt_per_K": {"300 K": -70, "600 K": -126, "900 K": -159}, "with_a_coefficient_of_at_least_100_microvolt_per_K": {"highest_power_factor_over_relaxation_time_1e10_W_per_m_K2_s": {"300 K": 5.2}, "doping_at_that_power_factor_per_cm3": {"300 K": 1e+20}, "seebeck_coefficient_at_that_power_factor_microvolt_per_K": {"300 K": -160}}, "gap_of_these_bands_eV": 4.43}, "ground_state": {"method": "r²SCAN", "program": "dft", "energy_above_hull_meV_per_atom": 7, "magnetic_order": "none"}, "notes_on_the_results": {"notes": ["The bands are r²SCAN's, corrected by a fit to HSE06's own levels at 36 k-points. Near the edges the fit misses a point that is left out of it by about 4 meV, on average.", "The bands have a gap of 4.43 eV, against a gap of 3.28 eV in r²SCAN with spin–orbit coupling. HSE06 places f bands only roughly, so these results would be unreliable if the narrow f bands of La lay near a band edge, which this calculation doesn't tell.", "The sums count the calculated bands' states within 1.2 eV of the band edges, with BoltzTraP2's limit on the Fermi function's argument (fd._FD_XMAX) set to 60. For the second set, our script finds the mean squared velocity at each energy in bins of 0.005 meV, on up to eight randomly shifted k-meshes.", "BoltzTraP2 interpolated the bands from 486 k-points that symmetry leaves distinct, and misses further points near the edges by about 1 meV. The crystal's lattice planes lie up to 12.8 Å apart, so each k-point near a band edge was put on a line of 16 across the zone, at right angles to those planes. As a check, the sums were repeated with lines of half as many, and with a Fourier series that is smoother from one line to the next, each time with other random shifts. That changes the given tables of Seebeck coefficients and conductivities by 4% or less, with a coefficient's size taken as at least 86 μV/K and at most 500. The values along an axis are null wherever it conducts under 2% as well as the best, since the fit's errors of a few meV can exceed the bands' own dispersion along it.", "The values without an axis are for grains of all orientations side by side. It can conduct under 5% as well along b as it does at best, so the coefficient there is of little use.", "The highest power factor is sought among the dopings of 10¹⁷ to 10²¹ per cm³ that give the coefficient the carriers' own sign, and leave the Fermi level within 0.5 eV of the gap. At 300 K it is still rising at one of those limits. At 300 K its coefficient is under 100 μV/K in size, so the carriers' own conduction of heat would leave a poor thermoelectric.", "The remaining notes are on the crystal's structure and ground state.", "The crystal lies 7 meV per atom above another structure of this formula, a measured one (COD 1001022) in space group P2_1."]}, "run_times": {"this_property": ["r²SCAN+SOC single point with band energies, 10 runs (22 atoms, 40 k-points): from 22 s (bands at 6 k-points) to 3.6 min (bands at 75 k-points) on 16 vCPUs, summing to 16 min.", "Gaussian-process model of a hybrid's correction to the bands, 3 runs: 1 to 2 s each on 4 vCPUs (AMD EPYC), summing to 4 s.", "HSE06+SOC single point with band energies, 3 runs (22 atoms, 15 k-points, light settings): from 2.5 min (bands at 9 k-points) to 3.9 min (bands at 12 k-points) on 32 vCPUs (AMD EPYC), summing to 9.1 min.", "BoltzTraP2, band interpolation and Boltzmann transport, 3 runs (22 atoms, 46 bands): from 58 s (272 irreducible k-points) to 92 s (486 irreducible k-points) on 4 vCPUs (AMD EPYC), summing to 3.7 min.", "Together these used 9.2 vCPU-hours."]}}